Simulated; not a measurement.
{"formula": "Sc3P", "space_group": "Cmcm", "property": "electric field gradients and quadrupole couplings", "method": {"name": "r²SCAN", "program": "dft", "known_error": "In our tests on 74 crystals, none a known magnet or with a U, 83 quadrupole couplings lay typically 10% from the measured ones, but small ones can be far off, and in four salts with nearly degenerate d orbitals Fe's Mössbauer splittings were mostly 1.6 to 3 times too large."}, "notes": ["The gradients are for atoms at rest. Vzz is the tensor's principal value of largest size. A coupling is the size of eQVzz/h, for the isotope's tabulated quadrupole moment Q (Stone, IAEA, INDC(NDS)-0833, 2021). A site's number counts its element's sites in the structure's order.", "The gradients are those of the magnetic state, whose order, uneven filling of the orbitals or slight distortion can give a site a gradient or an asymmetry that the structure's symmetry forbids. Where it makes a site's atoms differ, the largest is given. An NQR line leaves out the hyperfine field of that order, which would split it."], "caution": "Some of these results are doubtful; see the notes after them.", "values": {"sites": {"Sc1": {"Vzz_1e21_V_per_m2": -2.75, "asymmetry": 0.19, "Vzz_axis": "along a", "isotope": "45Sc", "quadrupole_coupling_size_MHz": 14.6, "highest_NQR_line_MHz": 3.12}, "Sc2": {"Vzz_1e21_V_per_m2": -0.64, "asymmetry": 0.14, "Vzz_axis": "at 47° to its shortest bond (to P)", "isotope": "45Sc", "quadrupole_coupling_size_MHz": 3.42, "highest_NQR_line_MHz": 0.732}, "P": {"Vzz_1e21_V_per_m2": -2.11, "asymmetry": 0.62}}}, "structure": {"cell": {"a": 3.662, "b": 10.908, "c": 8.221}, "sites": [["Sc", "4c", 0, 0.0684, 0.25], ["Sc", "8f", 0, 0.3593, 0.0547], ["P", "4c", 0, 0.7529, 0.25]], "relaxed_in": "r²SCAN", "starting_structure": "a calculated one from the Alexandria database"}, "ground_state": {"method": "r²SCAN", "program": "dft", "energy_above_hull_meV_per_atom": 0, "magnetic_order": "antiferromagnetic"}, "notes_on_the_results": {"notes": ["At P, a coarser mesh of k-points may change the gradient by up to a quarter, or by 0.04 × 10²¹ V/m² where it is small.", "The remaining notes are on the crystal's structure and ground state.", "DFT often gives a metal weak moments that the real one lacks, so this one's may not be real."]}, "run_times": {"this_property": ["r²SCAN single point with electric field gradients, 2 runs (16 atoms, spin-polarised): 56 s (280 k-points) and 1.7 min (540 k-points) on 16 vCPUs (AMD EPYC)."]}}